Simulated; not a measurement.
{"formula": "Ba3CrNp2O9", "space_group": "P-3m1", "property": "effective masses", "method": {"name": "r²SCAN without spin–orbit coupling or phonons, as the bare bands' conductivity masses, averaged over each edge's carriers at 300 K", "program": "The DFT code and BoltzTraP2 26.3.1"}, "notes": ["A carrier's mass is the harmonic mean over directions.", "The distance to the next band is the least at one k-point, among the states within 0.1 eV of the edge.", "The masses are averaged over magnetic domains.", "A density-of-states mass is that of one band with both spins which would hold as many carriers.", "The moments are held in their order, which a real crystal may have lost at 300 K. Another order, even of nearly the same energy, can halve or double a heavy mass.", "In reality an actinide's 5f bands are much changed by spin–orbit coupling and by correlation, which are left out, so the figures for any edge that is made of them are only a rough guide.", "The remaining notes are on the crystal's structure and ground state.", "A partly filled 5f shell has several states in r²SCAN, and a calculation can end in one that is up to 0.1 eV per atom above the lowest, with another gap and another ranking of the magnetic orders.", "The ground state's moments on neptunium are the spins alone, without the orbital moments that spin–orbit coupling brings. The real moments on neptunium, and their order, may be quite different, or they may vanish.", "r²SCAN puts the filled 5f levels of neptunium too high and the empty ones too low, so the real gap may be much wider than r²SCAN's, as it was by 1.5 to 2 eV in our tests of three dioxides.", "With spin–orbit coupling a gap in r²SCAN is usually too narrow, so it needn't be nearer the real one than the gap without.", "r²SCAN can choose the wrong magnetic order, or give one to a crystal that really has none."], "caution": "Some of these results are doubtful; see the notes after them.", "structure": {"cell": {"a": 5.983, "c": 7.373}, "sites": [["Ba", "1a", 0, 0, 0], ["Ba", "2d", "1/3", "2/3", 0.3402], ["Cr", "1b", 0, 0, 0.5], ["Np", "2d", "1/3", "2/3", 0.8159], ["O", "3e", 0.5, 0, 0], ["O", "6i", 0.1593, 0.8407, 0.6573]], "relaxed_in": "r²SCAN", "starting_structure": "a calculated one from the Alexandria database"}, "values": {"electron_mass_mₑ": 14, "electron_masses_by_direction_mₑ": {"in the ab plane": 12, "along c": 26}, "electron_density_of_states_mass_mₑ": 6.4, "effective_density_of_conduction_states_at_300_K_per_cm3": 4.1e+20, "distance_to_the_next_conduction_band_of_its_spin_eV": 0.0, "distance_to_the_conduction_bottom_of_the_other_spin_eV": 0.45, "hole_mass_mₑ": 5.8, "hole_masses_by_direction_mₑ": {"in the ab plane": 4.7, "along c": 11}, "hole_density_of_states_mass_mₑ": 3.6, "effective_density_of_valence_states_at_300_K_per_cm3": 1.7e+20, "distance_to_the_next_valence_band_of_its_spin_eV": 0.04, "distance_to_the_valence_top_of_the_other_spin_eV": 0.76}, "ground_state": {"method": "r²SCAN", "program": "dft", "energy_above_hull_meV_per_atom": 4, "magnetic_order": "ferrimagnetic"}, "notes_on_the_results": {"notes": ["The gap of these bands, 0.53 eV, is well under HSE06's, 2.05, so their edges may be other states than the real ones, or have other shapes.", "The real crystal may be a metal, without these band edges.", "The magnetic cell is twice as large as the crystal's primitive cell. That folds the bands, so the next band can be the same one, brought from another wavevector.", "The remaining notes are on the crystal's structure and ground state.", "Relaxing the crystal in its magnetic order failed or led to another order, so its structure is not its own minimum.", "A distortion to a lower symmetry strains the crystal by up to 0.4% and shifts atoms by up to 0.09 Å, which is averaged out in the structure that is given."], "on_the_method": {"known_error": "We have no test on magnets or on bands as narrow as its electrons' and holes', whose masses depend strongly on the functional, and whose real carriers often hop as small polarons."}}, "run_times": {"this_property": ["r²SCAN single point with band energies, 6 runs (30 atoms, 80 k-points, spin-polarised): from 6.1 min (bands at 39 k-points) to 29 min (bands at 320 k-points) on 16 vCPUs, summing to 89 min.", "BoltzTraP2, band interpolation and Boltzmann transport (30 atoms, 15 bands, 263 irreducible k-points): 4 s on 4 vCPUs (AMD EPYC).", "Together these used 24 vCPU-hours."]}}